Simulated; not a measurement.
{"formula": "Sn0.381Ge0.619O2", "space_group": "P4_2/mnm", "property": "random alloy", "of": {"alloy": "Sn1-xGexO2", "x": 0.619}, "method": {"name": "r²SCAN on a special quasirandom cell of 126 atoms, at 0 K and without the entropy of mixing; the gap is HSE06's without spin–orbit coupling, self-consistent on one k-point, plus what a dense mesh adds in the end members, and with degenerate band edges averaged", "program": "The DFT code, and icet 4.0 for the arrangement", "known_error": "In our tests on 31 oxides and halides of Zn, Cd, Ga, In, Ge, Sn or Sb, HSE06's gap was nearly always narrower than the measured one, by 0.55 eV on average; in 15 alloys, mostly of tetrahedral semiconductors, its bowing was 0.2 eV off on average."}, "notes": ["The distances are means over each shared site's 6 nearest atoms.", "The formation energy is relative to grey Sn, diamond Ge and O₂ molecules.", "Our list of phases has no other structure of this formula, so none was compared."], "structure": {"cell": {"a": 4.55, "c": 2.998}, "sites": [[{"Sn": 0.381, "Ge": 0.619}, "2a", 0, 0, 0], ["O", "4f", 0.306, 0.306, 0]], "relaxed_in": "r²SCAN", "starting_structure": "one between the relaxed SnO2 and GeO2, both begun in the structure of SnO2, which is a measured one from the Crystallography Open Database"}, "values": {"band_gap_eV": 3.14, "band_gap_with_spin_orbit_eV": 3.14, "gap_type": "direct", "valence_top_at": "Γ", "conduction_bottom_at": "Γ", "bowing_at_this_x_eV": 1.1, "end_members_gaps_in_this_structure_eV": {"SnO2": 2.84, "GeO2": 3.74}, "mixing_energy_meV_per_atom": 43.8, "interaction_parameter_eV_per_shared_site": 0.557, "formation_energy_eV_per_atom": -1.794, "density_g_per_cm3": 6.54, "volume_Å3_per_atom": 10.34, "volume_above_vegards_law_percent": 0.3, "mean_nearest_neighbour_distances_Å": {"Sn–O": 2.04, "Ge–O": 1.91}}, "ground_state": {"method": "r²SCAN", "program": "dft", "energy_above_hull_meV_per_atom": 44}, "notes_on_the_results": {"notes": ["The structure is the supercell's average, in SnO2's symmetry, and the atoms lie up to 0.21 Å from its sites. A learned potential took the relaxation's first steps, and DFT finished it."]}, "run_times": {"this_property": ["r²SCAN single point, 7 runs (6 atoms): from 2 s (72 k-points) to 7 s (160 k-points, spin-polarised) on 4 vCPUs, summing to 30 s.", "r²SCAN relaxation, 2 runs (6 atoms, 4 steps): 6 s (175 k-points) and 8 s (160 k-points) on 4 vCPUs.", "r²SCAN relaxation (126 atoms, 2×2×2 k-mesh, 4 steps): 9.8 min on 16 vCPUs (Intel Xeon).", "r²SCAN single point with band energies, 6 runs (6 atoms): from 2 s (160 k-points, bands at 3 k-points) to 4 s (175 k-points, bands at 93 k-points) on 4 vCPUs, summing to 16 s.", "r²SCAN single point with band energies (126 atoms, 1 k-point, bands at 1 k-point): 55 s on 16 vCPUs (AMD EPYC).", "r²SCAN+SOC single point with band energies, 3 runs (6 atoms): from 9 s (21 k-points, bands at 1 k-point) to 10 s (72 k-points, bands at 9 k-points) on 4 vCPUs, summing to 28 s.", "The learned potential PET-MAD, first guess at the structure, which DFT may not use (6 atoms): 22 s on 4 vCPUs (Intel Xeon).", "The learned potential PET-MAD, relaxations of the shaken end members, with the choice of their supercell (126 atoms): 35 s on 4 vCPUs (Intel Xeon).", "HSE06 single point with band energies, 4 runs (6 atoms, bands at 1 k-point): from 12 s (200 k-points) to 17 s (175 k-points) on 16 vCPUs (AMD EPYC), summing to 57 s.", "icet and the learned potential PET-MAD, search for a special quasirandom structure, and its relaxation to start DFT from (126 atoms): 49 s on 4 vCPUs (Intel Xeon).", "HSE06 single point with unfolded bands (126 atoms, 1 k-point, bands at 1 k-point): 15 min on 16 vCPUs (AMD EPYC).", "Together these used 7.3 vCPU-hours.", "Of these, the runs added for a random alloy's supercell used 7.2 vCPU-hours.", "Its runs, timed or not, include those on its pure end members."]}}